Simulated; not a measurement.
{"formula": "Mn2Fe5Al", "space_group": "I4/mmm", "property": "relaxed structure and formation energy", "method": {"name": "r²SCAN", "program": "dft", "known_error": "On magnetic metals in our tests, it missed measured formation enthalpies by 0.08 eV per atom and volumes by 2% on average. Its competing phases and elements may have used one too. Put on one zero, their energies agreed within 0.13 meV per atom in nine of ten, but about one magnetic run in fifty ended in another state."}, "notes": ["A learned potential took the relaxation's first steps, and DFT finished it. No distortion of lower symmetry was looked for, except any that an order of spins or orbitals brings, so the crystal may be unstable against one.", "The hull is built from a list of measured and predicted phases of these elements, in the same method. Most of those were relaxed by a learned potential and then loosely by DFT, which in a few left the potential's cell as it was.", "In our tests the cohesive energies of 22 transition metals missed by 0.4 eV per atom on average, and a compound carries its elements' errors in proportion.", "The states at the Fermi level are averaged over about 0.1 eV.", "A label such as Fe1 counts that element's sites, in the structure's order.", "The formation energy is relative to antiferromagnetic δ-Mn (lower in r²SCAN than its usual form), ferromagnetic bcc Fe and fcc Al.", "Our list of phases has no other structure of this formula, so none was compared.", "r²SCAN puts the magnetic metals Cr, Fe and Co too low in energy beside many of their compounds, so one that has been made can seem unstable, most of all where that element is among its competing phases. In our tests, the formation energies of CoSb, Co₂P, Zr₂Co, HfCo₂, FeGe, FeSi and Cr₃Si lay about 0.1 to 0.2 eV per atom above measured ones, but those of Pt's alloys with Cr or Fe (CrPt₃, FePt, FePt₃ and Fe₃Pt) lay about as far below.", "A non-collinear magnetic order, of which none was calculated, may be lower.", "r²SCAN can give a metal moments that are too large, or that the real one lacks, and can choose the wrong order."], "caution": "Some of these results are doubtful; see the notes after them.", "values": {"formation_energy_eV_per_atom": -0.045, "energy_above_hull_meV_per_atom": 59, "cohesive_energy_eV_per_atom": 4.22, "band_gap_eV": 0.0, "states_at_fermi_level_per_eV_per_atom": 0.4, "unenhanced_sommerfeld_coefficient_mJ_per_K2_per_mol_of_atoms": 0.93, "density_g_per_cm3": 6.94, "volume_Å3_per_atom": 12.44, "magnetic_order": "ferrimagnetic", "kind_of_order_is_decided_in_this_method": true, "net_moment_μB_per_formula_unit": 12.42, "dimensions_of_bonding": 3, "is_polar": false, "nearest_neighbours_Å": {"Fe–Al": 2.51, "Fe–Fe": 2.51, "Mn–Mn": 2.52}, "neighbours": {"Mn": "4 Mn at 2.52 Å and 8 Fe (4 at 2.65 and 4 at 2.71 Å) [cuboctahedron]", "Fe1": "4 Al at 2.51 Å and 8 Fe at 2.62 Å [cuboctahedron]", "Fe2": "6 Fe (4 at 2.51 and 2 at 2.62 Å), 2 Al at 2.62 Å and 4 Mn (2 at 2.65 and 2 at 2.71 Å) [cuboctahedron]", "Al": "12 Fe (4 at 2.51 and 8 at 2.62 Å) [cuboctahedron]"}, "shortest_distances_of_other_pairs_Å": {"Al–Al": 3.56, "Mn–Al": 3.98}, "lowest_mixture_of_other_formulas": [{"formula": "Fe5Al", "space_group": "C2/m", "share_of_atoms": 0.75, "formation_energy_eV_per_atom": -0.138, "structure_is_by_analogy": true}, {"formula": "Mn", "share_of_atoms": 0.25}], "energy_above_that_mixture_meV_per_atom": 59}, "structure": {"cell": {"a": 3.556, "c": 15.736}, "sites": [["Mn", "4e", 0, 0, 0.2473], ["Fe", "2a", 0, 0, 0], ["Fe", "8g", 0, 0.5, 0.1225], ["Al", "2b", 0, 0, 0.5]], "relaxed_in": "r²SCAN", "before_relaxation": {"source": "a calculated one from the Alexandria database", "space_group": "I4/mmm", "cell": {"a": 3.936, "c": 11.774}, "sites": [["Mn", "4e", 0, 0, 0.2512], ["Fe", "2a", 0, 0, 0], ["Fe", "8g", 0, 0.5, 0.1304], ["Al", "2b", 0, 0, 0.5]]}}, "notes_on_the_results": {"notes": ["The crystal's relaxation moved far from the starting structure.", "In its magnetic order, a distortion shifts atoms by up to 0.05 Å, which is averaged out in the structure that is given."]}, "run_times": {"relaxation_and_ground_state": ["The learned potential PET-OMat, first guess at the structure, which DFT may not use (8 atoms): 11 s on 4 vCPUs (Intel Xeon).", "r²SCAN single point, 43 runs: from 7 s (8 atoms, 512 k-points, spin-polarised, light settings) to 85 s (16 atoms, 256 k-points, spin-polarised, light settings) on 4 vCPUs, summing to 15 min.", "r²SCAN single point, 6 runs (spin-polarised): from 10 s (16 atoms, 256 k-points, light settings) to 22 s (16 atoms, 432 k-points) on 16 vCPUs, summing to 98 s.", "r²SCAN single point, 2 runs (spin-polarised): 3 s (16 atoms, 432 k-points) and 4 s (32 atoms, 216 k-points) on one H100 GPU.", "r²SCAN relaxation, 14 runs (spin-polarised): from 11 s (8 atoms, 400 k-points, 2 steps) to 3.8 min (16 atoms, 196 k-points, 24 steps) on 4 vCPUs, summing to 18 min.", "r²SCAN relaxation, 6 runs (spin-polarised): from 3 s (16 atoms, 200 k-points, 2 steps) to 11 s (32 atoms, 120 k-points, 20 steps) on one H100 GPU, summing to 36 s.", "r²SCAN single point, 2 runs (8 atoms, spin-polarised, light settings): 39 s (400 k-points) and 3.7 min (512 k-points) on 4 vCPUs (Intel Xeon 6975P-C).", "r²SCAN single point with band energies (8 atoms, 864 k-points, bands at 184 k-points, spin-polarised): 1.7 min on 4 vCPUs (Intel Xeon Platinum 8259CL).", "Together these used 3.1 vCPU-hours and 43 s of an H100."]}}